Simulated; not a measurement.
{"formula": "NICl", "space_group": "P2_1/c", "property": "orbital make-up of the electronic states", "method": {"name": "r²SCAN+rVV10, with Löwdin's projections of the states", "program": "our DFT code", "known_error": "In our tests on 61 crystals, our DFT code and VASP agreed within 0.05 eV on a centre and 1 point on a share nine times in ten, but another choice of orbitals often changes a share by 10 to 60% of itself, and typically moves a centre by 0.1 eV, or by 0.3 for an early metal's d and 0.7 for a metal's p."}, "notes": ["Our DFT code projects the states on free atoms' orbitals, made orthogonal by Löwdin's method, and our own script averages over energy, so counts and shares are approximate.", "A shell's centre is the mean energy of the middle 80% of its filled states, over all its element's atoms, and its marks are the means around their 10% and 90% points. Its count includes its share of the bonds, so a formally empty shell has one too.", "What a shell has below the lowest energy that is counted, as in the 2s bands of N, O and F, is left out, so its count can be short.", "Energies are from the valence-band top, and states are counted down to −12 eV. A shell may have gaps between its marks, so its centre is a mean and needn't be a level. Weight in a distant band can pull a mark far out, and the centre too.", "The shares of the highest filled and the lowest empty state are means over any states that are degenerate with them. Those within 0.3 eV can differ, since a flatter band nearby can outweigh that state.", "The rest of the states lies in shells that aren't named, such as most elements' outer s, or in no orbital, as between the atoms.", "These states are calculated without spin–orbit coupling, which would split I 5p.", "The remaining notes are on the crystal's structure and ground state.", "The gap of a halide in r²SCAN+rVV10 is typically 25 to 35% too narrow, by our tests."], "values": {"filled_shells": {"N 2p": {"electrons_per_atom": 3.0, "centre_eV": -5.3, "lower_mark_eV": -7.1, "upper_mark_eV": -4.1}, "I 5p": {"electrons_per_atom": 4.6, "centre_eV": -1.47, "lower_mark_eV": -4.9, "upper_mark_eV": -0.3}, "Cl 3p": {"electrons_per_atom": 5.1, "centre_eV": -3.22, "lower_mark_eV": -5.4, "upper_mark_eV": -1.4}}, "shares_within_0.3_eV_of_the_valence_band_top_percent": {"I 5p": 77, "Cl 3p": 22, "the rest": 1}, "shares_within_0.3_eV_of_the_conduction_band_bottom_percent": {"I 5p": 62, "Cl 3p": 31, "the rest": 7}, "shares_of_the_highest_filled_state_percent": {"I 5p": 78, "Cl 3p": 22}, "shares_of_the_lowest_empty_state_percent": {"I 5p": 63, "Cl 3p": 29, "the rest": 8}}, "structure": {"cell": {"a": 10.516, "b": 4.603, "c": 8.463, "beta": 111.75}, "sites": [["N", "4e", 0.003, 0.0953, 0.4629], ["I", "4e", 0.3231, 0.7483, 0.4181], ["Cl", "4e", 0.325, 0.0675, 0.1691]], "relaxed_in": "r²SCAN+rVV10", "starting_structure": "a calculated one from the Alexandria database"}, "ground_state": {"method": "r²SCAN+rVV10", "program": "our DFT code", "energy_above_hull_meV_per_atom": 37, "magnetic_order": "none"}, "run_times": {"this_property": ["Our DFT code, r²SCAN+rVV10 single point with density of states (12 atoms, 72 k-points, 504-point k-mesh for the density of states): 37 s on 16 vCPUs (Intel Xeon)."]}}